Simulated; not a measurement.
{"material": "amorphous SiO₂/largely crystalline HfO₂ with an oxide layer of 75% Ho and 25% Ge", "family": "dipole layers between amorphous silica and largely crystalline hafnia", "design": {"dopant": "Ho", "codopant": "Ge", "share": 25}, "added_cations_1e14_per_cm2": {"Ge": 1.81, "Ho": 5.44}, "method": "Learned potentials made this structure. NEP89 quenched the two films, and PET-MAD relaxed them, and then, with every mass set to 25 u, melted the middle of the stack at 5000 K, held it at 3200 K for 4.5 ps, cooled it to 1400 K in 9 ps and then to 100 K, and relaxed it. r²SCAN in our DFT code at 500 eV (PAW, Γ point, dipole correction) then relaxed it for up to 12 steps, towards 0.12 eV/Å. Atoms tagged 0 stayed where the potentials put them, and those tagged 2 moved as one body. The undoped stacks' and crystalline oxides' values were calculated beforehand in our DFT code, with the same PAW files. A threshold shift is the vacuum step of a blank, which is the same stack with a layer of HfO₂, less this stack's. The learned potential is poor for open 4f shells, so it melted Y in place of Ho, and only the DFT relaxation tells the two apart. There Ho is trivalent, with its 4f electrons held in the core, so their levels are left out of the gap.", "check_against_measurements": "This method missed its check: for six elements, differences between mean shifts were 0.32 V off, where 0.25 was allowed and predicting no change gives 0.44. That supports a large change's direction, and not its size. The other quantities are unchecked. No measured shift was compared for Ge. No measured shift was compared for Ho.", "limits": "There is no silicon channel, gate metal or fixed charge, and the layer was put at the interface by hand. The potentials have no explicit long-range electrostatics. PET-MAD's energies favour large dipoles more than r²SCAN's do, so it probably exaggerates differences between layers. The slab's free faces can set its gap. The melt's height is fixed by an assumed volume for each oxide, which the added thickness mostly repeats.", "note": "This is one small glass. Its step scatters from glass to glass by 0.6 to 1.2 V, depending on the layer, so only the mean of many is a prediction. A state's shares are as our DFT code divides it among the atoms, and another division would give other shares.", "caution": "Some of these results are doubtful; see the notes after them.", "zero_of_the_shifts": "The blank only adds HfO₂ to HfO₂, which should shift nothing, yet its vacuum step lies 0.26 ± 0.05 V from that of the stack with no layer, for an unknown cause. So the zero of these shifts is unsure by about that much, and those from the blank were mostly more negative than the measured ones.", "threshold_shift_of_all_cells_V": {"mean": -0.332, "standard_error": 0.077, "cells": 127, "mean_from_the_stack_with_no_layer": -0.067}, "r2SCAN": {"vacuum_step_hafnia_less_silica_eV": -0.702, "slab_gap_eV": 4.059, "highest_filled_state_shares": {"Si": 0.0, "O": 0.94, "Hf": 0.05, "Ho": 0.0, "Ge": 0.0}, "lowest_empty_state_shares": {"Si": 0.04, "O": 0.54, "Hf": 0.21, "Ho": 0.07, "Ge": 0.15}, "threshold_shift_V": -1.273, "largest_force_left_eV_per_angstrom": 0.289, "dopants": {"Ge": {"effective_coordination_number": 3.93, "oxygen_bond_angstrom": 1.778, "share_of_its_oxygens_on_Si": 0.0, "share_of_its_oxygens_on_Hf": 0.62}, "Ho": {"effective_coordination_number": 5.0, "oxygen_bond_angstrom": 2.241, "share_of_its_oxygens_on_Si": 0.3, "share_of_its_oxygens_on_Hf": 0.61}}, "Si_O_Si_bridges": 45, "oxygens_on_one_Si": 6, "O_O_bonds": 0}, "structure_from_the_learned_potentials": {"cell_angstrom": [10.5, 10.5, 29.0], "elements": "Si Si O O O Si O Si Si O O Si O O Si O O O O O O Si O O Si Si Si Si O O O Si O O O O Si O Si O O O O O Si O O O Si O O Si O Si O O Si O O O Si O Si O O O O O Si O Si O O O O Hf O Hf O Hf O O Hf O Hf Hf O O Hf O O O Hf O Hf O Hf O O O Hf O Hf O Hf Hf O Hf O O O O O O O O O O O O Hf O O O O Hf Hf O O Hf O O O Hf Hf Hf O Hf O O Hf O O O Ho O O Ho Ho O Ho O Ho O O O Ge O Ho O O Ge O O O", "tags": "011011000100011110110110101111011001110111111100100100111010000011000100212111112222122221121212211111221112212111212121221212121222212221112211111111111111111111111", "positions_angstrom": [[5.265, 9.789, 6.14], [7.71, 5.681, 9.193], [0.446, 9.942, 14.221], [4.364, 3.748, 6.544], [8.954, 5.468, 10.278], [2.612, 6.424, 13.337], [2.082, 4.79, 7.195], [4.171, 7.804, 8.153], [0.012, 1.104, 6.866], [4.697, 1.01, 11.718], [4.382, 6.175, 7.872], [0.307, 8.926, 5.875], [2.952, 1.602, 7.35], [4.852, 9.147, 12.12], [8.492, 9.016, 11.154], [7.99, 2.76, 12.953], [7.211, 5.182, 12.44], [5.263, 8.869, 7.517], [9.986, 3.414, 11.318], [7.202, 10.105, 11.144], [6.665, 4.502, 8.665], [4.207, 7.834, 11.379], [1.773, 2.92, 9.083], [0.81, 10.486, 5.978], [5.905, 10.44, 12.128], [8.231, 9.89, 6.112], [0.394, 0.006, 12.721], [6.844, 6.572, 11.733], [1.429, 4.96, 10.686], [6.398, 0.022, 13.667], [0.596, 0.721, 8.365], [6.698, 3.624, 12.471], [2.601, 4.564, 15.437], [3.448, 6.298, 5.504], [4.139, 8.991, 5.214], [7.873, 7.795, 12.077], [3.077, 1.098, 11.417], [6.384, 3.19, 10.91], [2.056, 1.378, 8.683], [5.255, 6.78, 12.039], [9.031, 8.429, 9.722], [5.674, 9.532, 16.381], [6.736, 6.587, 10.106], [5.48, 3.344, 13.449], [10.35, 4.594, 10.299], [2.682, 2.659, 11.713], [1.498, 8.148, 5.084], [10.365, 4.466, 8.671], [9.607, 2.911, 12.826], [6.758, 9.815, 5.453], [2.825, 8.132, 7.294], [5.582, 3.602, 9.572], [8.307, 6.558, 7.964], [2.994, 7.885, 5.687], [4.089, 7.992, 9.773], [2.879, 0.669, 9.854], [2.832, 4.225, 11.209], [8.932, 0.849, 6.503], [9.859, 9.6, 11.826], [9.318, 9.075, 5.186], [3.603, 5.219, 6.764], [0.397, 2.699, 6.756], [4.455, 2.186, 7.151], [5.073, 0.924, 6.314], [4.127, 4.256, 10.147], [10.227, 3.705, 14.058], [5.297, 2.321, 8.55], [10.45, 8.149, 7.293], [1.056, 3.74, 7.865], [3.086, 5.0, 12.638], [9.045, 8.014, 8.123], [8.076, 9.159, 7.545], [2.053, 5.641, 23.856], [3.686, 10.227, 18.041], [9.049, 5.641, 23.853], [8.897, 8.688, 18.316], [2.286, 1.855, 16.544], [5.617, 8.736, 18.314], [3.614, 6.975, 14.542], [7.388, 0.695, 19.868], [9.042, 2.832, 23.912], [2.048, 0.391, 23.862], [0.3, 1.683, 23.49], [0.304, 0.429, 21.907], [8.912, 3.102, 18.379], [9.056, 9.52, 22.393], [9.054, 0.392, 23.864], [0.299, 3.155, 22.104], [3.801, 6.931, 23.489], [5.408, 2.58, 16.38], [9.136, 6.959, 19.336], [5.551, 8.081, 23.916], [7.29, 5.88, 19.758], [5.546, 0.39, 23.849], [2.107, 8.502, 18.267], [7.309, 0.424, 21.906], [2.052, 4.268, 22.385], [9.017, 4.482, 20.224], [3.94, 7.645, 17.81], [7.247, 7.518, 17.553], [5.516, 3.781, 18.118], [5.494, 10.16, 20.074], [9.046, 4.266, 22.387], [7.287, 5.677, 21.906], [0.251, 5.656, 19.741], [2.105, 3.2, 18.601], [0.232, 4.441, 17.972], [5.544, 4.271, 22.389], [2.053, 2.833, 23.913], [1.397, 7.195, 19.463], [2.051, 8.083, 23.914], [0.274, 9.715, 18.339], [1.791, 4.366, 20.186], [9.093, 1.801, 19.974], [7.306, 8.401, 22.104], [9.001, 9.759, 20.212], [5.546, 5.639, 23.867], [6.906, 2.245, 18.717], [3.789, 0.422, 21.901], [1.948, 1.768, 20.087], [5.552, 9.512, 22.385], [5.544, 2.831, 23.913], [2.151, 9.732, 20.147], [3.802, 8.398, 22.096], [7.365, 10.042, 18.233], [3.796, 1.682, 23.482], [3.518, 6.034, 16.5], [3.798, 3.145, 22.088], [5.79, 4.526, 20.05], [7.3, 6.93, 23.49], [0.304, 8.401, 22.094], [0.306, 5.678, 21.901], [7.294, 3.151, 22.094], [0.29, 0.607, 19.828], [0.304, 6.935, 23.484], [2.053, 9.519, 22.387], [3.805, 5.674, 21.905], [3.664, 0.703, 19.875], [4.022, 0.536, 14.923], [6.159, 7.508, 19.782], [7.297, 1.685, 23.485], [9.056, 8.081, 23.916], [1.895, 9.553, 16.341], [7.545, 4.663, 18.023], [0.029, 0.657, 16.369], [9.326, 9.229, 16.39], [6.703, 7.234, 14.754], [5.227, 8.66, 14.468], [0.379, 4.923, 15.623], [5.623, 5.51, 16.575], [0.256, 8.055, 15.235], [0.321, 1.942, 18.213], [6.722, 0.932, 15.953], [1.957, 0.185, 12.185], [9.019, 6.156, 15.883], [2.79, 7.512, 12.087], [3.149, 0.314, 16.396], [4.084, 2.387, 18.925], [3.916, 2.895, 14.789], [1.091, 6.46, 13.903], [3.53, 4.583, 17.906], [7.253, 6.394, 16.162], [10.221, 1.436, 12.861], [1.58, 6.943, 16.721], [8.696, 1.91, 16.64]]}, "structure_after_r2SCAN": {"cell_angstrom": [10.5, 10.5, 29.0], "elements": "Si Si O O O Si O Si Si O O Si O O Si O O O O O O Si O O Si Si Si Si O O O Si O O O O Si O Si O O O O O Si O O O Si O O Si O Si O O Si O O O Si O Si O O O O O Si O Si O O O O Hf O Hf O Hf O O Hf O Hf Hf O O Hf O O O Hf O Hf O Hf O O O Hf O Hf O Hf Hf O Hf O O O O O O O O O O O O Hf O O O O Hf Hf O O Hf O O O Hf Hf Hf O Hf O O Hf O O O Ho O O Ho Ho O Ho O Ho O O O Ge O Ho O O Ge O O O", "tags": "011011000100011110110110101111011001110111111100100100111010000011000100212111112222122221121212211111221112212111212121221212121222212221112211111111111111111111111", "positions_angstrom": [[5.265, 9.789, 6.14], [7.702, 5.694, 9.195], [0.407, 10.201, 14.088], [4.364, 3.748, 6.544], [8.976, 5.539, 10.247], [2.533, 6.29, 13.164], [2.082, 4.79, 7.195], [4.171, 7.804, 8.153], [0.012, 1.104, 6.866], [4.747, 0.953, 11.655], [4.382, 6.175, 7.872], [0.307, 8.926, 5.875], [2.952, 1.602, 7.35], [4.863, 9.094, 12.008], [8.522, 8.923, 11.164], [8.025, 2.699, 12.908], [7.205, 5.115, 12.392], [5.263, 8.869, 7.517], [10.044, 3.663, 11.462], [7.273, 10.058, 11.147], [6.665, 4.502, 8.665], [4.18, 7.778, 11.32], [1.776, 2.915, 9.084], [0.81, 10.486, 5.978], [5.939, 10.375, 12.084], [8.231, 9.89, 6.112], [0.399, -0.008, 12.515], [6.805, 6.527, 11.761], [1.498, 4.982, 10.58], [6.368, -0.096, 13.636], [0.596, 0.721, 8.365], [6.724, 3.553, 12.43], [2.464, 4.344, 15.192], [3.448, 6.298, 5.504], [4.139, 8.991, 5.214], [7.862, 7.727, 12.067], [3.132, 1.029, 11.354], [6.428, 3.127, 10.866], [2.056, 1.378, 8.683], [5.191, 6.708, 11.989], [9.051, 8.412, 9.71], [5.327, 9.444, 16.15], [6.714, 6.572, 10.119], [5.477, 3.27, 13.358], [10.376, 4.686, 10.293], [2.722, 2.592, 11.645], [1.498, 8.148, 5.084], [10.365, 4.466, 8.671], [9.643, 2.744, 12.736], [6.758, 9.815, 5.453], [2.825, 8.132, 7.294], [5.613, 3.58, 9.557], [8.307, 6.558, 7.964], [2.994, 7.885, 5.687], [4.052, 8.0, 9.74], [2.933, 0.644, 9.788], [2.848, 4.156, 11.1], [8.932, 0.849, 6.503], [9.94, 9.329, 11.873], [9.318, 9.075, 5.186], [3.603, 5.219, 6.764], [0.397, 2.699, 6.756], [4.455, 2.186, 7.151], [5.073, 0.924, 6.314], [4.151, 4.217, 10.079], [10.373, 3.084, 14.118], [5.297, 2.321, 8.55], [10.45, 8.149, 7.293], [1.056, 3.74, 7.865], [3.122, 4.909, 12.524], [9.045, 8.014, 8.123], [8.076, 9.159, 7.545], [1.935, 5.296, 23.529], [3.513, 9.952, 17.792], [8.931, 5.296, 23.525], [8.817, 8.347, 17.87], [2.201, 1.55, 16.396], [5.508, 8.419, 18.017], [3.441, 6.88, 14.406], [7.29, 0.32, 19.523], [8.924, 2.487, 23.585], [1.93, 0.046, 23.535], [0.182, 1.338, 23.163], [0.186, 0.084, 21.579], [8.785, 2.806, 18.087], [8.937, 9.175, 22.065], [8.936, 0.048, 23.536], [0.181, 2.811, 21.776], [3.683, 6.586, 23.161], [5.231, 2.305, 16.111], [8.987, 6.609, 18.893], [5.432, 7.736, 23.588], [7.2, 5.502, 19.477], [5.428, 0.046, 23.521], [1.977, 8.255, 17.964], [7.19, 0.079, 21.579], [1.934, 3.924, 22.058], [8.918, 4.156, 19.9], [3.812, 7.375, 17.558], [7.11, 7.345, 17.045], [5.372, 3.455, 17.86], [5.404, 9.801, 19.736], [8.928, 3.922, 22.059], [7.169, 5.332, 21.579], [0.143, 5.36, 19.406], [2.01, 2.886, 18.288], [0.102, 4.21, 17.619], [5.426, 3.926, 22.062], [1.935, 2.488, 23.586], [1.246, 6.923, 19.135], [1.933, 7.738, 23.587], [0.188, 9.52, 17.971], [1.655, 4.059, 19.86], [8.934, 1.483, 19.666], [7.187, 8.057, 21.776], [8.892, 9.414, 19.846], [5.428, 5.294, 23.54], [6.764, 1.847, 18.322], [3.671, 0.077, 21.574], [1.842, 1.452, 19.775], [5.434, 9.168, 22.058], [5.425, 2.486, 23.586], [2.013, 9.422, 19.852], [3.684, 8.053, 21.768], [7.303, 9.734, 17.819], [3.678, 1.337, 23.155], [3.385, 5.755, 16.276], [3.68, 2.8, 21.76], [5.672, 4.164, 19.791], [7.182, 6.586, 23.163], [0.186, 8.057, 21.766], [0.187, 5.334, 21.574], [7.175, 2.806, 21.766], [0.164, 0.325, 19.523], [0.186, 6.59, 23.157], [1.934, 9.174, 22.06], [3.687, 5.33, 21.577], [3.541, 0.393, 19.582], [3.789, 0.413, 14.525], [6.094, 7.136, 19.38], [7.178, 1.34, 23.157], [8.938, 7.736, 23.588], [1.94, 9.271, 15.985], [7.352, 4.315, 17.772], [0.006, 0.497, 16.126], [9.425, 8.803, 15.998], [6.476, 7.06, 14.402], [5.044, 8.532, 14.266], [0.2, 4.794, 15.383], [5.441, 5.261, 16.23], [0.542, 8.088, 14.822], [0.185, 1.741, 17.98], [6.646, 0.727, 15.854], [1.993, 0.094, 12.063], [8.636, 5.51, 15.482], [2.742, 7.459, 11.988], [3.162, 0.072, 16.106], [3.985, 2.086, 18.662], [3.81, 2.707, 14.515], [0.978, 6.262, 13.623], [3.427, 4.302, 17.661], [7.021, 6.105, 15.742], [10.118, 1.318, 12.14], [1.404, 6.738, 16.427], [8.627, 1.599, 16.382]]}, "notes_on_the_results": {"known_limit": "Where our DFT code holds a lanthanide's 4f shell in the core, it uses pslibrary's PAW files with an added f projector. That projector was set by agreement with VASP, so a repeat in VASP isn't wholly independent. "}, "run_times": ["melt and quench of 2 cells with the learned potential PET-MAD, 64 runs (165 atoms): 2,125 to 6,753 s each on 4 vCPUs (AMD EPYC, Intel Xeon).", "r²SCAN relaxation in our DFT code, 128 runs (165 atoms): 125 to 867 s each on 16 vCPUs (AMD EPYC, Intel Xeon).", "HSE06 single point in our DFT code, 4 runs (165 atoms): 452 to 1,089 s each on 16 vCPUs (AMD EPYC, Intel Xeon)."]}